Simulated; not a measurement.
{"formula": "Ca2Zn4InAl3", "space_group": "P-4m2", "property": "orbital make-up of the electronic states", "method": {"name": "r²SCAN, with Löwdin's projections of the states", "program": "our DFT code", "known_error": "In our tests on 61 crystals, our DFT code and VASP agreed within 0.05 eV on a centre and 1 point on a share nine times in ten, but another choice of orbitals often changes a share by 10 to 60% of itself, and typically moves a centre by 0.1 eV, or by 0.3 for an early metal's d and 0.7 for a metal's p."}, "notes": ["Our DFT code projects the states on free atoms' orbitals, made orthogonal by Löwdin's method, and our own script averages over energy, so counts and shares are approximate.", "A shell's centre is the mean energy of the middle 80% of its filled states, over all its element's atoms, and its marks are the means around their 10% and 90% points. Its count includes its share of the bonds, so a formally empty shell has one too.", "In our tests against measurement (in arXiv:1505.05245 and arXiv:2007.11150), r²SCAN put the d states of Zn and Cd 1.6 to 3.2 eV too high.", "Energies are from the Fermi level, and states are counted down to −17 eV. A shell may have gaps between its marks, so its centre is a mean and needn't be a level. Weight in a distant band can pull a mark far out, and the centre too.", "Densities of states are of both spins, and are converged to about 5%, except beside narrow peaks and in dips. Those at the Fermi level are averaged over about 0.1 eV, so beside a steep edge they take in its tail.", "The rest of the states lies in shells that aren't named, such as most elements' outer s, or in no orbital, as between the atoms. Most metals' empty p shells aren't projected on, so their neighbours' counts and shares take in part of that weight.", "The empty d shell of Ca is projected on for the shares, and not for the counts.", "The d shell of Ca is wide enough to take in part of the neighbours' states, so its weight at the Fermi level can be too high.", "These states are calculated without spin–orbit coupling, which would split In 5p."], "values": {"filled_shells": {"Zn 3d": {"electrons_per_atom": 9.9, "centre_eV": -7.56, "lower_mark_eV": -7.8, "upper_mark_eV": -7.3}, "In 5s": {"electrons_per_atom": 1.3, "centre_eV": -5.93, "lower_mark_eV": -9.1, "upper_mark_eV": -2.0}, "In 5p": {"electrons_per_atom": 2.9, "centre_eV": -3.06, "lower_mark_eV": -7.2, "upper_mark_eV": -0.6}, "Al 3p": {"electrons_per_atom": 3.2, "centre_eV": -2.51, "lower_mark_eV": -6.7, "upper_mark_eV": -0.5}}, "states_at_the_fermi_level_per_eV_per_atom": 0.34, "mean_states_per_eV_per_atom_in_ranges_from_the_fermi_level": {"−1.5 to 0 eV": 0.43, "−0.3 to 0 eV": 0.35, "0 to 0.3 eV": 0.34, "0 to 1.5 eV": 0.24}, "shares_at_the_fermi_level_percent": {"Al 3p": 44, "Ca 3d": 22, "In 5p": 10, "Zn 3d": 1, "In 5s": 1, "the rest": 21}, "states_at_the_fermi_level_per_eV_per_atom_of_its_element": {"Ca 3d": 0.37, "Zn 3d": 0.012, "In 5s": 0.037, "In 5p": 0.35, "Al 3p": 0.5}}, "structure": {"cell": {"a": 4.243, "c": 11.145}, "sites": [["Ca", "2g", 0, 0.5, 0.2407], ["Zn", "1a", 0, 0, 0], ["Zn", "1b", 0.5, 0.5, 0], ["Zn", "2g", 0, 0.5, 0.6481], ["In", "1c", 0.5, 0.5, 0.5], ["Al", "1d", 0, 0, 0.5], ["Al", "2g", 0, 0.5, 0.8704]], "relaxed_in": "r²SCAN", "starting_structure": "a calculated one from the Alexandria database"}, "ground_state": {"method": "r²SCAN", "program": "our DFT code", "energy_above_hull_meV_per_atom": 63, "magnetic_order": "none"}, "notes_on_the_results": {"notes": ["Within 1.5 eV of the Fermi level the density of states, per eV and atom and averaged over about 0.1 eV, is highest (0.53) at −1.15 eV. It stays above half of that from −2.93 to +0.42 eV, which reaches beyond those 1.5 eV. Within 1.5 eV of the Fermi level it is lowest (0.15) at +0.95 eV."]}, "run_times": {"this_property": ["Our DFT code, r²SCAN single point with density of states, 2 runs (10 atoms, 324 k-points, 1,536-point k-mesh for the density of states): 24 to 28 s each on 16 vCPUs (AMD EPYC).", "Of these, the runs added for the analysis of the shells (methods run: r²SCAN) used 7.5 vCPU-minutes.", "Of these, the runs added for the analysis of the Fermi level (methods run: r²SCAN) used 6.4 vCPU-minutes.", "A calculation may also rest on runs that weren't added for it."]}}